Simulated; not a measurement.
{"step": "Mo(C6H6)(CO)3* → Mo(C6H6)(CO)2* + CO*", "covered_by": "C6H6*, 3 in the cell, or 1.7 a nm²", "abbreviations": {"C6H6": "benzene, C6H6"}, "face": "Mo(110)", "about": "Part of a network of reactions for the thermal atomic layer deposition of Mo on itself. The slab was cut from the crystal at rev-vdW-DF2's lattice (a = 3.149 Å), and is 6.7 Å thick, with its lowest 50% of atoms held. In rev-vdW-DF2's tests of this slab with Cl, CO and an adatom, a finer k-mesh than the energies' moved an energy of adsorption by up to 0.03 eV (1.5%), a wider cell (where the site was the same) by 0.02 eV (0.8%), and more held layers by 0.02 eV (0.9%), where the percentages are of those energies' mean size. ", "method": "Plane-wave PAW DFT in our DFT code. rev-vdW-DF2 made the structures and vibrations, from starts that learned potentials proposed, and r²SCAN+rVV10, optB88-vdW and RPBE are single points on those structures. optB88-vdW is close kin to rev-vdW-DF2, so their agreement shows little. RPBE has no dispersion, so it binds large fragments too weakly, to the slab and to each other. A star marks what is adsorbed. Energies are electronic, with no zero-point energy unless they say so. PET-MAD ran with D3 dispersion. The slab is Mo100, with its lowest 50 atoms held, in a cell of 1.75 nm² by 25 Å, with a dipole correction. Its k-mesh is 2×2 shifted for structures and 3×3 for energies, which are extrapolated from a Gaussian smearing of 0.2 eV. Each energy had a search for lower electronic states. rev-vdW-DF2's also tested for a magnet, and the other methods have spin only where it found one. In a bond or a structure the slab's atoms are marked (s) and the layer's (l), and z is from the slab's highest atom under the layer alone. Atoms count as bonded within 1.22 times the sum of their covalent radii plus 0.1 Å, and hollows of different stacking aren't told apart. Wavenumbers are with the slab held still, so by the reduced mass the stretch of a bond to one of its atoms is too low, by up to about half where that atom is much the lighter. The layer is held still too, so the stretch of a heavy atom's bond to one of its light atoms can be several times too low. The layer's copies are spectators, and whatever the equation names is added to them. Every structure has that same count, which stay whole on the slab but are arranged anew, and its energy is taken against the layer alone, as its own search arranged it, which needn't be the lowest way. What is added can squeeze the spectators into the rest of a small cell, which can cost more than on a wide face at this coverage. Only a metal atom that is added, bare or in a complex, may bond to spectators, and not if one of its ligands is their like. Any other bond to one counts as another species, and so as another step. Whether such a layer would form, or last at a process's temperature, isn't tested here. Each reactant and product is at its lowest found, in a cell of its own with the whole layer. But Mo(C6H6)(CO)3* was sought by landing the free molecule, so a lower form may lie behind a barrier. A path may pass through such a form, and the values still count from the given one.", "the_layer_alone_in_rev-vdW-DF2": {"copies_by_their_bonds": {"C to 1 Mo (×3); C to 2 Mo (×2); C to 3 Mo": 3}}, "search": "The learned potential PET-MAD began 18 scans and 40 guesses with the bonds half made, tried tops in 64 further arrangements of the spectators, and refined the lowest. DFT tried 3 of its lowest paths, and a lower one may exist. Moves between sites, of the spectators too, are taken to be faster than the step.", "known_errors": ["Against 15 barriers of small molecules on Ru, Rh, Ir and NiAl, derived from measurements (three are those of functionals that match molecular beams, one of them RPBE), the mean absolute error was 0.41 eV (46% of the mean size) in rev-vdW-DF2, 0.50 (55%) in r²SCAN+rVV10, 0.35 (39%) in optB88-vdW and 0.16 (18%) in RPBE. On average rev-vdW-DF2 put the 7 from the gas 0.56 eV (77%) too low, the 5 splittings on the surface 0.29 eV (31%) too low and the 3 recombinations 0.28 eV (22%) too high. In rev-vdW-DF2, 29 differences between them of over 0.2 eV (0.87 on average) were 58% off, and 86% had the right sign. So rev-vdW-DF2 missed our pass mark (0.2 eV and 25%, with differences under 50% off and 85% right in sign). RPBE met it. Trends between faces are barely tested. No measured case had a halogen, a precursor or a large ligand, or was on Mo or a silicide.", "In all 26 whole reactions that were checked against tabulated enthalpies (of metal halides, carbonyls and RuO₄), all four methods put the way from the gaseous precursor to the film too far uphill, by a mean 1.6 to 1.9 eV a molecule (47% to 57% of the mean size). Their spread doesn't show this error, and how it's shared among the steps is unknown.", "That check is of clean faces. Among spectators only two values were checked, water's binding among O on Ru and CO's barrier to burning among O on Rh (with 0.44 of a layer, against the measured 0.5), and the mean absolute error was 0.18 eV (20% of the mean size) in rev-vdW-DF2, 0.33 (37%) in r²SCAN+rVV10, 0.18 (21%) in optB88-vdW and 0.27 (30%) in RPBE. These are too few for a pass.", "A lower arrangement may exist. A fragment that is no step's reactant has seldom had such a start.", "Of 161 random states and tops on covered faces, a search twice as long from another seed found one lower by over 0.1 eV for 29 (18%), by 1.12 eV at most, and only a higher one for 25. It found one for 1 of the 2 that had none.", "In 14 random cases with no spin in the narrower cells, VASP's r²SCAN+rVV10 gave the saddles' heights over their two ends within 0.008 eV of this program's on average (1.0% of their mean size), and 0.04 eV at worst."], "outcome": "The top is a saddle that was converged on DFT's forces, with a negative curvature along its mode. DFT relaxations from its two sides gave the structures before and after it. Those could stop at 0.05 eV/Å, so either may be a shelf and no true minimum.", "top_above_the_reactants_eV": {"covered": {"rev-vdW-DF2": 0.7, "r²SCAN+rVV10": 0.72, "optB88-vdW": 0.68, "RPBE": 0.78, "range": "0.10 eV, 14% of their mean size (0.04 eV without RPBE)"}}, "top_above_the_free_molecule_eV": {"covered": {"rev-vdW-DF2": -4.7, "r²SCAN+rVV10": -5.25, "optB88-vdW": -4.5, "RPBE": -1.56, "range": "3.69 eV, 92% of their mean size (0.75 eV without RPBE)", "signs": "agree"}, "clean": {"rev-vdW-DF2": -4.84, "r²SCAN+rVV10": -5.37, "optB88-vdW": -4.57, "RPBE": -2.12}}, "rise_of_the_top_from_the_clean_face_eV": {"rev-vdW-DF2": 0.15, "r²SCAN+rVV10": 0.12, "optB88-vdW": 0.07, "RPBE": 0.56, "range": "0.49 eV, 218% of their mean size (0.08 eV without RPBE)", "signs": "agree"}, "entrance": "PET-MAD pressed the molecule through the layer onto the slab and lifted it off in several ways, and DFT relaxed only the highest point of the lowest one or two, with the height of its centre held and springs that keep its bonds from stretching far, which can raise it. A point whose layer then moved by over 0.8 Å is passed over, so the easiest way in may be lower. It lay 5.4 Å from the slab, and at -0.27 eV against the free molecule in rev-vdW-DF2. So no clear barrier over the gas was seen, but the potential may hide one further in. The layer moved by up to 0.3 Å in that relaxation, so a point further in may lie higher.", "rates": {"about": "By transition-state theory, at kT/h over the highest in free energy of the top and the two sides, with no tunnelling, diffusion or count of equivalent paths. Where two fragments meet, a constant is per site, and is to be multiplied by both coverages. The adsorbate's atoms vibrate harmonically on a rigid slab, with imaginary modes and those under 50 cm⁻¹ raised to that, which understates the entropy of what is loosely bound. They leave out the layer's own vibrations and the entropy of its arrangements. The products apart have no energy here, so no rise to them is counted.", "°C": [200, 300, 400], "forward": {"rev-vdW-DF2_zero_point_change_to_the_top_eV": -0.02, "rev-vdW-DF2_prefactor_over_the_top_at_300_°C_per_s": "6.1e+12", "log10_rate_constant_per_s": {"rev-vdW-DF2": [5.5, 6.8, 7.7], "r²SCAN+rVV10": [5.3, 6.6, 7.6], "optB88-vdW": [5.7, 6.9, 7.8], "RPBE": [4.7, 6.1, 7.1], "range": [1.0, 0.8, 0.7], "range_without_RPBE": [0.4, 0.3, 0.2]}}, "from_the_gas": {"about": "Of an ideal gas that is trapped at every collision, and then either leaves or takes this step, on 15 sites a nm². It assumes a free way to where the path begins, which may be a ready hole in the layer, so the real chance may be orders of magnitude lower.", "collisions_per_site_and_s_at_10_Pa": [5000.0, 4600.0, 4200.0], "log10_chance_per_collision_if_the_way_in_is_free": {"rev-vdW-DF2": [0.0, 0.0, 0.0], "r²SCAN+rVV10": [0.0, 0.0, 0.0], "optB88-vdW": [0.0, 0.0, 0.0], "RPBE": [0.0, 0.0, 0.0], "range": [0.0, 0.0, 0.0], "range_without_RPBE": [0.0, 0.0, 0.0]}}}, "in_rev-vdW-DF2": {"apart": {"Mo(C6H6)(CO)3*": "Mo to 3 Mo; C to 3 Mo (×3); O to 2 Mo (×2); O to 1 Mo"}, "along_the_path": {"before": {"eV_against_the_top_on_the_structures_mesh": -0.19, "parting_Mo1–C16_Å": 2.2, "bonded": "Mo to 4 Mo; C to 3 Mo (×3); O to 2 Mo; O to 1 Mo (×2)"}, "top": {"eV_against_the_top_on_the_structures_mesh": 0.0, "parting_Mo1–C16_Å": 2.61, "bonded": "Mo to 4 Mo; C to 3 Mo (×3); O to 2 Mo; O to 1 Mo (×2)"}, "after": {"eV_against_the_top_on_the_structures_mesh": -0.17, "parting_Mo1–C16_Å": 3.31, "bonded": "Mo to 4 Mo; C to 3 Mo (×3); O to 2 Mo; O to 1 Mo (×2)"}}, "at_the_top": {"bonds_to_the_slab_Å": {"Mo1–Mo(s)": [2.63, 3.0, 3.05, 3.28], "C14–Mo(s)": [2.1, 2.23, 2.28], "O15–Mo(s)": [2.13, 2.3], "C16–Mo(s)": [2.03, 2.23, 2.39], "O17–Mo(s)": [2.25], "C18–Mo(s)": [2.09, 2.25, 2.3], "O19–Mo(s)": [2.07]}, "own_bonds_Å": {"Mo1–C2": 2.36, "Mo1–C4": 2.32, "C2–C4": 1.41, "Mo1–C6": 2.27, "C4–C6": 1.43, "Mo1–C8": 2.33, "C6–C8": 1.43, "Mo1–C10": 2.4, "C8–C10": 1.41, "Mo1–C12": 2.36, "C2–C12": 1.43, "C10–C12": 1.41, "Mo1–C14": 2.17, "C14–O15": 1.38, "Mo1–C16": 2.61, "C16–O17": 1.28, "Mo1–C18": 2.24, "C18–O19": 1.34}, "bader_charge_e": -3.01, "bader_charges_e": {"Mo1": 1.02, "C2": -0.1, "C4": -0.08, "C6": -0.12, "C8": -0.1, "C10": -0.09, "C12": -0.1, "C14": -0.3, "O15": -1.09, "C16": -0.01, "O17": -1.13, "C18": -0.23, "O19": -1.08}, "work_function_eV": {"the_layer_alone": 3.73, "with_it": 3.57}, "wavenumbers_cm-1": "130i 49 77 95 135 149 166 174 217 243 265 286 308 322 331 336 349 368 374 389 403 424 458 481 511 532 586 592 610 759 817 858 884 930 944 964 987 991 998 1004 1056 1117 1132 1136 1295 1315 1368 1423 1426 1458 1486 3099 3105 3107 3113 3117 3123", "to_the_nearest_spectators_Å": ["H11–H(l) 2.03", "O17–H(l) 2.50", "O17–H(l) 3.11"], "structure_Å": "Mo1 0.00 0.00 2.17; C2 0.68 -1.36 3.97; H3 1.19 -2.32 3.87; C4 1.43 -0.17 3.99; H5 2.52 -0.21 3.91; C6 0.77 1.09 4.00; H7 1.34 2.02 3.95; C8 -0.65 1.12 4.10; H9 -1.16 2.08 4.11; C10 -1.40 -0.08 4.12; H11 -2.49 -0.04 4.18; C12 -0.75 -1.32 3.97; H13 -1.31 -2.25 3.91; C14 1.94 -0.05 1.20; O15 3.27 0.01 1.58; C16 0.09 -2.48 1.34; O17 -0.36 -3.45 2.03; C18 -0.86 1.93 1.41; O19 -0.72 3.15 1.96; Mo(s) -1.45 -1.39 -0.13; Mo(s) -2.20 1.14 0.02; Mo(s) 1.25 -1.57 -0.06; Mo(s) 0.61 1.16 -0.11; Mo(s) 3.24 1.26 -0.14; Mo(s) 4.10 -1.32 -0.11; Mo(s) -0.47 -4.04 -0.14; Mo(s) -0.45 3.68 -0.03; H(l) -3.24 0.61 2.42; H(l) 1.57 -5.00 2.36; H(l) -1.25 -6.39 2.52"}}, "run_times": ["a search for a fragment's layers with the learned potential PET-MAD (172 atoms): 2,164 s on 16 vCPUs (Intel Xeon).", "anneals by molecular dynamics, and relaxations with a learned potential, and not DFT (136 atoms): 90 s on one shared H100.", "relaxations with a learned potential, and not DFT (136 atoms): 2 s on one shared H100.", "rev-vdW-DF2 relaxation of a slab in our DFT code, 4 runs (136 atoms): 226 to 452 s each on 16 vCPUs (AMD EPYC).", "rev-vdW-DF2 single point on a slab in our DFT code, with a search for lower electronic states, 2 runs (136 atoms): 68 to 576 s each on 16 vCPUs (AMD EPYC).", "a search for a fragment's poses with the learned potential PET-MAD (119 atoms): 2,247 s on 16 vCPUs (AMD EPYC).", "a search for a step's saddles with the learned potential PET-MAD, 2 runs (119 to 155 atoms): 1,753 to 2,248 s each on 16 vCPUs (AMD EPYC, Intel Xeon).", "a search for a fragment's poses among spectators with the learned potential PET-MAD (155 atoms): 2,660 s on 16 vCPUs (Intel Xeon).", "rev-vdW-DF2 search for a saddle and its ends in our DFT code, with the learned potential PET-MAD choosing the steps (155 atoms): 6,240 s on 16 vCPUs (Intel Xeon).", "r²SCAN+rVV10 single point on a slab in our DFT code, with a search for lower electronic states, 2 runs (136 to 155 atoms): 278 to 303 s each on 16 vCPUs (AMD EPYC).", "optB88-vdW single point on a slab in our DFT code, with a search for lower electronic states, 2 runs (136 to 155 atoms): 112 to 246 s each on 16 vCPUs (AMD EPYC, Intel Xeon).", "RPBE single point on a slab in our DFT code, with a search for lower electronic states, 2 runs (136 to 155 atoms): 104 to 247 s each on 16 vCPUs (AMD EPYC, Intel Xeon).", "a run of our DFT code that needed more memory (155 atoms): 478 s on 16 vCPUs (Intel Xeon).", "rev-vdW-DF2 single point on a slab in our DFT code, with a search for lower electronic states (155 atoms): 268 s on 32 vCPUs (AMD EPYC).", "rev-vdW-DF2 force constants of an adsorbate by finite differences in our DFT code, 4 runs (155 atoms): 1,567 to 2,962 s each on 16 vCPUs (Intel Xeon)."]}